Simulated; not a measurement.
{"material": "amorphous SiO₂/largely crystalline HfO₂ with an oxide layer of 75% B and 25% P", "family": "dipole layers between amorphous silica and largely crystalline hafnia", "design": {"dopant": "P", "codopant": "B", "share": 75}, "added_cations_1e14_per_cm2": {"B": 5.44, "P": 1.81}, "method": "Learned potentials made this structure. NEP89 quenched the two films, and PET-MAD relaxed them, and then, with every mass set to 25 u, melted the middle of the stack at 5000 K, held it at 3200 K for 4.5 ps, cooled it to 1400 K in 9 ps and then to 100 K, and relaxed it. r²SCAN at 500 eV (PAW, Γ point, dipole correction) then relaxed it for up to 12 steps, towards 0.12 eV/Å. Atoms tagged 0 stayed where the potentials put them, and those tagged 2 moved as one body. The undoped stacks' and crystalline oxides' values were calculated beforehand in the DFT code, with the same PAW files. A threshold shift is the vacuum step of a blank, which is the same stack with a layer of HfO₂, less this stack's. In trials with P alone, no chain of bonds joined the silica to the hafnia in 3 of 16 cells. The shift of such a cell is that of two separate faces with the oxide between them, and not of a bonded gate stack.", "check_against_measurements": "This method missed its check: for six elements, differences between mean shifts were 0.32 V off, where 0.25 was allowed and predicting no change gives 0.44. That supports a large change's direction, and not its size. The other quantities are unchecked. No measured shift was compared for B. No measured shift was compared for P.", "limits": "There is no silicon channel, gate metal or fixed charge, and the layer was put at the interface by hand. The potentials have no explicit long-range electrostatics. PET-MAD's energies favour large dipoles more than r²SCAN's do, so it probably exaggerates differences between layers. The slab's free faces can set its gap. The melt's height is fixed by an assumed volume for each oxide, which the added thickness mostly repeats.", "note": "This is one small glass. Its step scatters from glass to glass by 0.6 to 1.2 V, depending on the layer, so only the mean of many is a prediction. A state's shares are as the DFT code divides it among the atoms, and another division would give other shares.", "zero_of_the_shifts": "The blank only adds HfO₂ to HfO₂, which should shift nothing, yet its vacuum step lies 0.26 ± 0.05 V from that of the stack with no layer, for an unknown cause. So the zero of these shifts is unsure by about that much, and those from the blank were mostly more negative than the measured ones.", "threshold_shift_of_all_cells_V": {"mean": -0.31, "standard_error": 0.099, "cells": 124, "mean_from_the_stack_with_no_layer": -0.061}, "r2SCAN": {"vacuum_step_hafnia_less_silica_eV": -1.829, "slab_gap_eV": 3.815, "highest_filled_state_shares": {"O": 0.93, "Si": 0.0, "Hf": 0.07, "B": 0.0, "P": 0.0}, "lowest_empty_state_shares": {"O": 0.41, "Si": 0.0, "Hf": 0.59, "B": 0.0, "P": 0.0}, "threshold_shift_V": 0.328, "largest_force_left_eV_per_angstrom": 0.12, "dopants": {"B": {"effective_coordination_number": 2.96, "oxygen_bond_angstrom": 1.367, "share_of_its_oxygens_on_Si": 0.29, "share_of_its_oxygens_on_Hf": 0.47}, "P": {"effective_coordination_number": 3.97, "oxygen_bond_angstrom": 1.538, "share_of_its_oxygens_on_Si": 0.0, "share_of_its_oxygens_on_Hf": 0.62}}, "Si_O_Si_bridges": 45, "oxygens_on_one_Si": 6, "O_O_bonds": 0}, "structure_from_the_learned_potentials": {"cell_angstrom": [10.5, 10.5, 29.0], "elements": "O Si O O O O Si O O O Si O O O Si O O Si O Si O Si O O O Si O Si Si O Si Si O O O O Si O O O O O Si O O O O O Si Si Si Si O O O O O O O O Si O O Si Si Si O O Si O Si O O Hf O Hf Hf Hf Hf O Hf O Hf Hf O O Hf O Hf O Hf O Hf O O Hf O O O Hf O Hf O O O O O O O O O O Hf O O O O O O O O O O O Hf Hf Hf O Hf O O Hf O O O O Hf O Hf O Hf O O O B O O B O O O O O O O O O B O O B O P B P B", "tags": "0101000010011010010001010111010000100011110111101101010110111110100100111122112212211212121122221111122122211221212221111222122111121211122221211111111111111111111111", "positions_angstrom": [[2.121, 7.28, 5.184], [6.448, 8.94, 9.855], [10.264, 1.556, 7.919], [2.184, 1.237, 16.524], [2.691, 8.242, 7.673], [8.355, 8.876, 6.738], [4.831, 10.38, 6.068], [0.05, 10.174, 5.958], [5.593, 1.455, 11.819], [6.27, 8.581, 8.306], [0.687, 0.964, 6.695], [2.796, 7.436, 11.833], [1.617, 2.627, 9.702], [10.127, 7.461, 5.555], [10.447, 7.321, 13.526], [0.096, 8.623, 7.971], [5.405, 4.219, 6.334], [5.361, 4.948, 10.082], [1.073, 3.748, 7.524], [0.381, 2.865, 8.678], [3.674, 9.359, 5.489], [9.323, 3.028, 11.23], [3.021, 3.514, 5.661], [7.738, 8.2, 10.57], [0.8, 4.905, 5.2], [6.833, 3.501, 14.795], [6.616, 4.425, 13.458], [4.334, 2.065, 10.957], [0.868, 6.426, 5.768], [4.822, 3.434, 10.223], [1.425, 3.586, 5.948], [3.498, 0.993, 8.29], [4.831, 1.484, 5.593], [4.603, 10.494, 7.66], [6.746, 0.033, 10.01], [6.742, 6.724, 6.576], [9.913, 8.779, 6.508], [4.023, 2.496, 7.892], [3.737, 0.955, 9.898], [1.936, 4.837, 11.141], [7.312, 9.859, 12.454], [8.811, 4.364, 11.979], [6.857, 8.356, 6.82], [4.586, 5.94, 11.097], [0.372, 6.544, 12.185], [9.643, 3.357, 9.642], [6.838, 4.988, 10.717], [1.055, 6.288, 7.386], [1.655, 6.442, 11.225], [7.428, 5.164, 12.223], [1.317, 7.613, 8.276], [7.934, 8.313, 12.2], [0.813, 2.128, 5.545], [9.322, 8.397, 13.047], [2.126, 0.716, 7.438], [5.056, 7.824, 13.149], [3.046, 2.515, 11.875], [6.137, 9.443, 5.824], [8.262, 1.771, 11.425], [1.344, 7.12, 9.791], [4.404, 7.435, 11.693], [0.308, 2.749, 11.897], [5.456, 2.673, 15.178], [5.452, 5.758, 6.947], [7.018, 0.685, 11.484], [3.242, 7.932, 6.156], [4.287, 6.706, 6.34], [5.093, 8.48, 10.657], [4.372, 2.923, 6.349], [5.309, 5.519, 8.554], [1.726, 3.215, 11.225], [7.499, 6.751, 12.635], [0.327, 9.688, 15.616], [8.282, 5.36, 17.547], [2.554, 3.456, 21.795], [4.304, 4.87, 22.281], [5.585, 3.811, 18.981], [8.982, 1.677, 19.445], [4.303, 10.117, 22.294], [6.058, 5.982, 22.001], [5.945, 8.085, 19.784], [9.552, 3.452, 21.799], [0.803, 4.867, 22.281], [2.615, 5.932, 19.165], [4.717, 4.575, 17.405], [2.553, 0.73, 21.998], [9.851, 8.119, 19.713], [4.302, 8.743, 23.766], [3.431, 5.1, 16.072], [7.8, 3.494, 23.754], [2.577, 9.274, 19.521], [7.921, 0.892, 17.902], [9.554, 2.201, 23.383], [2.553, 8.704, 21.811], [4.3, 3.498, 23.752], [0.805, 10.115, 22.294], [7.954, 2.346, 14.469], [9.566, 3.77, 18.929], [10.404, 1.39, 18.077], [0.948, 2.868, 16.841], [1.423, 7.533, 19.461], [7.806, 4.868, 22.284], [0.803, 6.302, 23.812], [7.828, 7.663, 19.931], [4.304, 1.059, 23.811], [6.051, 3.457, 21.797], [6.051, 8.705, 21.811], [7.766, 10.495, 20.207], [4.72, 9.856, 20.027], [0.804, 1.058, 23.813], [0.806, 3.496, 23.752], [5.749, 8.132, 15.43], [2.554, 7.449, 23.39], [4.061, 4.636, 20.115], [7.809, 6.301, 23.815], [9.553, 0.724, 22.003], [6.056, 0.73, 22.001], [7.008, 5.171, 19.022], [9.64, 9.074, 18.082], [9.758, 6.09, 18.906], [2.09, 3.792, 15.52], [9.555, 5.98, 21.997], [9.552, 8.701, 21.81], [4.304, 6.303, 23.81], [6.157, 0.773, 19.122], [7.802, 10.115, 22.296], [6.054, 2.206, 23.382], [2.432, 6.228, 17.262], [2.777, 2.517, 19.9], [6.174, 8.944, 17.844], [4.674, 2.081, 19.83], [2.554, 2.206, 23.38], [3.147, 9.587, 17.52], [2.552, 5.982, 21.996], [5.527, 1.986, 17.486], [9.973, 1.874, 15.605], [9.421, 0.005, 16.771], [7.804, 1.056, 23.816], [9.555, 7.448, 23.39], [0.804, 8.743, 23.766], [6.056, 7.451, 23.392], [4.09, 7.313, 19.527], [7.799, 8.742, 23.768], [7.163, 2.517, 19.589], [1.345, 9.163, 14.953], [7.773, 9.469, 15.95], [2.148, 3.572, 18.34], [10.24, 4.88, 19.365], [7.361, 4.335, 16.083], [1.237, 8.123, 14.087], [2.659, 9.676, 15.1], [9.744, 3.889, 14.345], [0.674, 9.732, 20.268], [10.114, 4.686, 16.509], [4.487, 0.594, 15.891], [0.887, 4.886, 20.145], [7.568, 7.108, 16.84], [5.031, 7.379, 14.443], [2.363, 0.767, 19.359], [10.013, 6.24, 14.67], [9.25, 2.673, 14.792], [4.342, 6.294, 14.791], [3.081, 0.043, 16.331], [10.01, 4.952, 15.151], [6.84, 8.421, 16.508], [5.177, 1.793, 16.2]]}, "structure_after_r2SCAN": {"cell_angstrom": [10.5, 10.5, 29.0], "elements": "O Si O O O O Si O O O Si O O O Si O O Si O Si O Si O O O Si O Si Si O Si Si O O O O Si O O O O O Si O O O O O Si Si Si Si O O O O O O O O Si O O Si Si Si O O Si O Si O O Hf O Hf Hf Hf Hf O Hf O Hf Hf O O Hf O Hf O Hf O Hf O O Hf O O O Hf O Hf O O O O O O O O O O Hf O O O O O O O O O O O Hf Hf Hf O Hf O O Hf O O O O Hf O Hf O Hf O O O B O O B O O O O O O O O O B O O B O P B P B", "tags": "0101000010011010010001010111010000100011110111101101010110111110100100111122112212211212121122221111122122211221212221111222122111121211122221211111111111111111111111", "positions_angstrom": [[2.121, 7.28, 5.184], [6.434, 9.1, 9.793], [10.264, 1.556, 7.919], [2.095, 1.709, 16.287], [2.691, 8.242, 7.673], [8.355, 8.876, 6.738], [4.831, 10.38, 6.068], [0.05, 10.174, 5.958], [5.575, 1.563, 11.79], [6.27, 8.581, 8.306], [0.687, 0.964, 6.695], [2.824, 7.534, 11.805], [1.597, 2.659, 9.725], [10.127, 7.461, 5.555], [10.461, 7.597, 13.442], [0.096, 8.623, 7.971], [5.405, 4.219, 6.334], [5.36, 5.041, 10.09], [1.073, 3.748, 7.524], [0.381, 2.865, 8.678], [3.674, 9.359, 5.489], [9.31, 3.167, 11.179], [3.021, 3.514, 5.661], [7.768, 8.4, 10.448], [0.8, 4.905, 5.2], [6.737, 3.916, 14.708], [6.595, 4.759, 13.329], [4.297, 2.152, 10.953], [0.868, 6.426, 5.768], [4.775, 3.55, 10.266], [1.425, 3.586, 5.948], [3.498, 0.993, 8.29], [4.831, 1.484, 5.593], [4.603, 10.494, 7.66], [6.722, 0.199, 9.925], [6.742, 6.724, 6.576], [9.913, 8.779, 6.508], [4.023, 2.496, 7.892], [3.728, 1.014, 9.901], [1.961, 4.908, 11.133], [7.32, 10.022, 12.359], [8.829, 4.54, 11.868], [6.857, 8.356, 6.82], [4.658, 6.098, 11.092], [0.453, 6.631, 12.26], [9.643, 3.424, 9.591], [6.87, 5.118, 10.62], [1.055, 6.288, 7.386], [1.687, 6.512, 11.239], [7.473, 5.386, 12.1], [1.317, 7.613, 8.276], [7.989, 8.521, 12.056], [0.813, 2.128, 5.545], [9.418, 8.657, 12.796], [2.126, 0.716, 7.438], [5.102, 8.136, 13.022], [3.01, 2.57, 11.883], [6.137, 9.443, 5.824], [8.229, 1.936, 11.38], [1.335, 7.152, 9.8], [4.426, 7.61, 11.625], [0.27, 2.882, 11.896], [5.328, 3.126, 14.986], [5.452, 5.758, 6.947], [6.999, 0.842, 11.407], [3.242, 7.932, 6.156], [4.287, 6.706, 6.34], [5.067, 8.652, 10.564], [4.372, 2.923, 6.349], [5.309, 5.519, 8.554], [1.707, 3.292, 11.23], [7.579, 6.971, 12.499], [0.191, 10.093, 15.396], [8.142, 5.892, 17.399], [2.423, 4.106, 21.562], [4.174, 5.521, 22.048], [5.456, 4.4, 18.842], [8.822, 2.241, 19.168], [4.173, 10.768, 22.061], [5.928, 6.633, 21.767], [5.824, 8.656, 19.589], [9.422, 4.103, 21.566], [0.673, 5.518, 22.048], [2.481, 6.538, 18.955], [4.565, 5.05, 17.24], [2.423, 1.381, 21.765], [9.726, 8.716, 19.503], [4.172, 9.394, 23.533], [3.283, 5.591, 15.917], [7.669, 4.145, 23.52], [2.452, 9.875, 19.297], [7.795, 1.448, 17.64], [9.424, 2.852, 23.15], [2.422, 9.355, 21.578], [4.17, 4.149, 23.518], [0.674, 10.766, 22.061], [7.856, 2.737, 14.466], [9.362, 4.37, 18.819], [10.268, 1.952, 17.839], [0.884, 3.332, 16.605], [1.298, 8.135, 19.26], [7.675, 5.518, 22.051], [0.673, 6.953, 23.578], [7.712, 8.263, 19.734], [4.174, 1.71, 23.578], [5.92, 4.108, 21.564], [5.921, 9.356, 21.578], [7.638, 11.096, 19.977], [4.582, 10.454, 19.807], [0.674, 1.708, 23.58], [0.676, 4.147, 23.518], [5.587, 8.653, 15.31], [2.424, 8.1, 23.157], [3.93, 5.257, 19.916], [7.679, 6.952, 23.581], [9.423, 1.375, 21.77], [5.925, 1.381, 21.767], [6.861, 5.788, 18.874], [9.511, 9.649, 17.868], [9.638, 6.682, 18.682], [1.95, 4.315, 15.271], [9.425, 6.631, 21.763], [9.421, 9.352, 21.576], [4.173, 6.954, 23.577], [5.996, 1.332, 18.888], [7.672, 10.766, 22.063], [5.924, 2.856, 23.148], [2.295, 6.783, 17.055], [2.638, 3.1, 19.69], [6.055, 9.531, 17.66], [4.53, 2.673, 19.632], [2.424, 2.857, 23.147], [3.032, 10.084, 17.297], [2.422, 6.633, 21.762], [5.325, 2.409, 17.267], [9.99, 2.276, 15.325], [9.296, 0.526, 16.508], [7.674, 1.707, 23.583], [9.425, 8.099, 23.157], [0.674, 9.394, 23.533], [5.925, 8.102, 23.159], [3.966, 7.905, 19.31], [7.669, 9.393, 23.534], [7.005, 3.081, 19.321], [1.236, 9.554, 14.788], [7.641, 9.981, 15.733], [2.024, 4.112, 18.106], [10.095, 5.468, 19.166], [7.21, 4.796, 15.989], [1.214, 8.429, 14.022], [2.528, 10.124, 14.884], [9.592, 4.343, 14.229], [0.539, 10.361, 20.038], [9.974, 5.069, 16.409], [4.372, 1.026, 15.615], [0.763, 5.473, 19.915], [7.417, 7.648, 16.684], [4.995, 7.803, 14.337], [2.25, 1.36, 19.113], [9.874, 6.671, 14.644], [9.169, 3.096, 14.646], [4.321, 6.718, 14.705], [2.972, 0.505, 16.082], [9.874, 5.37, 15.066], [6.706, 8.964, 16.341], [5.029, 2.224, 15.973]]}, "run_times": ["melt and quench of 2 cells with the learned potential PET-MAD, 64 runs (166 atoms): 1,981 to 5,864 s each on 4 vCPUs (AMD EPYC, Intel Xeon).", "r²SCAN relaxation, 127 runs (166 atoms): 99 to 917 s each on 16 vCPUs (AMD EPYC, Intel Xeon).", "HSE06 single point, 4 runs (166 atoms): 399 to 1,049 s each on 16 vCPUs (AMD EPYC, Intel Xeon)."]}